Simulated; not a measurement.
{"series": "The ions of Y(OEt)2X, in the gas", "what_changes": "the ligand X", "about": "These values are gathered from the members' own records, and the series may have further members that aren't given here. A pair of members is compared in the methods that have both. The methods disagree on it if two put it in opposite orders, each by more than any stated margin, and it's otherwise too close to tell if one is within that margin. Signs are counted likewise. A percentage is null where the mean size is within the margin. Agreement between methods doesn't show that they're right.", "quantities": [{"quantity": "the vertical ionisation energy, in eV", "methods_and_checks": ["Single points in PySCF, in a triple-zeta basis with diffuse functions (quadruple zeta for CCSD(T)), on ωB97X-D3(BJ) structures, with a shared spin–orbit shift and, unless the value is vertical, zero-point energy. A member may never have been made. The check that follows covers only the members that are marked as within it. On 24 measured vertical ionisation energies of transition metals' compounds (d⁰ and d¹⁰ halides and oxides, metallocenes and two carbonyls), ωB97M-V is off by a mean of 0.22 eV (2.3%), which passes the limit of 5% that was set beforehand, as do its trends."], "members": [{"member": "YH(OEt)2 (X = H)", "ωB97M-V": 8.95, "PBE0-D3(BJ)": 8.48, "r²SCAN-D4": 8.14, "B2GP-PLYP-D3(BJ)": 8.66, "CCSD(T)": 8.8}, {"member": "Y(NH2)(OEt)2 (X = NH2, amido)", "ωB97M-V": 8.73, "PBE0-D3(BJ)": 8.38, "r²SCAN-D4": 8.02, "B2GP-PLYP-D3(BJ)": 8.65, "CCSD(T)": 8.73}, {"member": "Y(OH)(OEt)2 (X = OH, hydroxo)", "ωB97M-V": 9.39, "PBE0-D3(BJ)": 8.81, "r²SCAN-D4": 8.39, "B2GP-PLYP-D3(BJ)": 9.51, "CCSD(T)": 9.55}, {"member": "Y(OEt)3 (X = OEt, ethoxo)", "ωB97M-V": 9.27, "PBE0-D3(BJ)": 8.57, "r²SCAN-D4": 8.1, "B2GP-PLYP-D3(BJ)": 9.39}], "agreement": {"margin": 0.05, "all methods": {"on_each_member's_sign": {"agree": 4, "disagree": 0}, "on_each_pair's_order": {"agree": 4, "disagree": 0, "too_close_to_tell": 2}}, "PBE0-D3(BJ) against ωB97M-V": {"on_each_member's_sign": {"agree": 4, "disagree": 0}, "on_each_pair's_order": {"agree": 6, "disagree": 0}, "mean_difference": -0.525, "mean_absolute_difference_as_percent_of_the_mean_size": 5.8, "mean_absolute_difference_in_changes_between_members_as_percent_of_their_mean_size": 50.4}, "r²SCAN-D4 against ωB97M-V": {"on_each_member's_sign": {"agree": 4, "disagree": 0}, "on_each_pair's_order": {"agree": 5, "disagree": 0, "too_close_to_tell": 1}, "mean_difference": -0.922, "mean_absolute_difference_as_percent_of_the_mean_size": 10.2, "mean_absolute_difference_in_changes_between_members_as_percent_of_their_mean_size": 68.3}, "B2GP-PLYP-D3(BJ) against ωB97M-V": {"on_each_member's_sign": {"agree": 4, "disagree": 0}, "on_each_pair's_order": {"agree": 5, "disagree": 0, "too_close_to_tell": 1}, "mean_difference": -0.0325, "mean_absolute_difference_as_percent_of_the_mean_size": 1.7, "mean_absolute_difference_in_changes_between_members_as_percent_of_their_mean_size": 62.2}, "CCSD(T) against ωB97M-V": {"on_each_member's_sign": {"agree": 3, "disagree": 0}, "on_each_pair's_order": {"agree": 3, "disagree": 0}, "mean_difference": 0.00333, "mean_absolute_difference_as_percent_of_the_mean_size": 1.1, "mean_absolute_difference_in_changes_between_members_as_percent_of_their_mean_size": 47.0}}}, {"quantity": "the adiabatic ionisation energy, in eV", "methods_and_checks": ["Single points in PySCF, in a triple-zeta basis with diffuse functions (quadruple zeta for CCSD(T)), on ωB97X-D3(BJ) structures, with a shared spin–orbit shift and, unless the value is vertical, zero-point energy. A member may never have been made. Each ion has the lowest form that any start reached. Other isomers weren't searched for, and may lie lower. The check that follows covers only the members that are marked as within it. On 23 measured adiabatic ionisation energies of transition metals' compounds (small oxides, carbonyls, Cp compounds and three monofluorides), ωB97M-V is off by a mean of 0.22 eV (2.9%), which passes the limit of 5% that was set beforehand, as do its trends."], "members": [{"member": "YH(OEt)2 (X = H)", "ωB97M-V": 8.29, "PBE0-D3(BJ)": 8.02, "r²SCAN-D4": 8.0, "B2GP-PLYP-D3(BJ)": 8.07, "CCSD(T)": 8.24}, {"member": "Y(NH2)(OEt)2 (X = NH2, amido)", "ωB97M-V": 7.98, "PBE0-D3(BJ)": 7.82, "r²SCAN-D4": 7.7, "B2GP-PLYP-D3(BJ)": 7.9, "CCSD(T)": 7.98}, {"member": "Y(OH)(OEt)2 (X = OH, hydroxo)", "ωB97M-V": 8.59, "PBE0-D3(BJ)": 8.4, "r²SCAN-D4": 8.24, "B2GP-PLYP-D3(BJ)": 8.7, "CCSD(T)": 8.78}, {"member": "Y(OEt)3 (X = OEt, ethoxo)", "ωB97M-V": 8.5, "PBE0-D3(BJ)": 8.29, "r²SCAN-D4": 8.1, "B2GP-PLYP-D3(BJ)": 8.59}], "agreement": {"margin": 0.05, "all methods": {"on_each_member's_sign": {"agree": 4, "disagree": 0}, "on_each_pair's_order": {"agree": 6, "disagree": 0}}, "PBE0-D3(BJ) against ωB97M-V": {"on_each_member's_sign": {"agree": 4, "disagree": 0}, "on_each_pair's_order": {"agree": 6, "disagree": 0}, "mean_difference": -0.208, "mean_absolute_difference_as_percent_of_the_mean_size": 2.5, "mean_absolute_difference_in_changes_between_members_as_percent_of_their_mean_size": 17.2}, "r²SCAN-D4 against ωB97M-V": {"on_each_member's_sign": {"agree": 4, "disagree": 0}, "on_each_pair's_order": {"agree": 6, "disagree": 0}, "mean_difference": -0.33, "mean_absolute_difference_as_percent_of_the_mean_size": 4.0, "mean_absolute_difference_in_changes_between_members_as_percent_of_their_mean_size": 20.6}, "B2GP-PLYP-D3(BJ) against ωB97M-V": {"on_each_member's_sign": {"agree": 4, "disagree": 0}, "on_each_pair's_order": {"agree": 6, "disagree": 0}, "mean_difference": -0.025, "mean_absolute_difference_as_percent_of_the_mean_size": 1.5, "mean_absolute_difference_in_changes_between_members_as_percent_of_their_mean_size": 56.9}, "CCSD(T) against ωB97M-V": {"on_each_member's_sign": {"agree": 3, "disagree": 0}, "on_each_pair's_order": {"agree": 3, "disagree": 0}, "mean_difference": 0.0467, "mean_absolute_difference_as_percent_of_the_mean_size": 1.0, "mean_absolute_difference_in_changes_between_members_as_percent_of_their_mean_size": 39.3}}}, {"quantity": "the adiabatic electron affinity, in eV", "methods_and_checks": ["Single points in PySCF, in a triple-zeta basis with diffuse functions (quadruple zeta for CCSD(T)), on ωB97X-D3(BJ) structures, with a shared spin–orbit shift and, unless the value is vertical, zero-point energy. A member may never have been made. Each ion has the lowest form that any start reached. Other isomers weren't searched for, and may lie lower. The check that follows covers only the members that are marked as within it. On 36 measured adiabatic electron affinities of transition metals' compounds (mostly oxides and carbonyls, with only two halides), ωB97M-V is off by a mean of 0.20 eV (9.8%), which passes the limit of 12% that was set beforehand, as do its trends."], "members": [{"member": "YH(OEt)2 (X = H)", "ωB97M-V": 0.44, "PBE0-D3(BJ)": 0.63, "r²SCAN-D4": 0.68, "B2GP-PLYP-D3(BJ)": 0.55, "CCSD(T)": 0.61}, {"member": "Y(NH2)(OEt)2 (X = NH2, amido)", "ωB97M-V": 0.28, "PBE0-D3(BJ)": 0.46, "r²SCAN-D4": 0.5, "B2GP-PLYP-D3(BJ)": 0.38, "CCSD(T)": 0.45}, {"member": "Y(OH)(OEt)2 (X = OH, hydroxo)", "ωB97M-V": 0.31, "PBE0-D3(BJ)": 0.49, "r²SCAN-D4": 0.53, "B2GP-PLYP-D3(BJ)": 0.42, "CCSD(T)": 0.47}, {"member": "Y(OEt)3 (X = OEt, ethoxo)", "ωB97M-V": 0.36, "PBE0-D3(BJ)": 0.55, "r²SCAN-D4": 0.59, "B2GP-PLYP-D3(BJ)": 0.46}], "agreement": {"margin": 0.05, "all methods": {"on_each_member's_sign": {"agree": 4, "disagree": 0}, "on_each_pair's_order": {"agree": 4, "disagree": 0, "too_close_to_tell": 2}}, "PBE0-D3(BJ) against ωB97M-V": {"on_each_member's_sign": {"agree": 4, "disagree": 0}, "on_each_pair's_order": {"agree": 4, "disagree": 0, "too_close_to_tell": 2}, "mean_difference": 0.185, "mean_absolute_difference_as_percent_of_the_mean_size": 53.2, "mean_absolute_difference_in_changes_between_members_as_percent_of_their_mean_size": 7.5}, "r²SCAN-D4 against ωB97M-V": {"on_each_member's_sign": {"agree": 4, "disagree": 0}, "on_each_pair's_order": {"agree": 4, "disagree": 0, "too_close_to_tell": 2}, "mean_difference": 0.228, "mean_absolute_difference_as_percent_of_the_mean_size": 65.5, "mean_absolute_difference_in_changes_between_members_as_percent_of_their_mean_size": 13.2}, "B2GP-PLYP-D3(BJ) against ωB97M-V": {"on_each_member's_sign": {"agree": 4, "disagree": 0}, "on_each_pair's_order": {"agree": 4, "disagree": 0, "too_close_to_tell": 2}, "mean_difference": 0.105, "mean_absolute_difference_as_percent_of_the_mean_size": 30.2, "mean_absolute_difference_in_changes_between_members_as_percent_of_their_mean_size": 7.5}, "CCSD(T) against ωB97M-V": {"on_each_member's_sign": {"agree": 3, "disagree": 0}, "on_each_pair's_order": {"agree": 2, "disagree": 0, "too_close_to_tell": 1}, "mean_difference": 0.167, "mean_absolute_difference_as_percent_of_the_mean_size": 48.5, "mean_absolute_difference_in_changes_between_members_as_percent_of_their_mean_size": 6.3}}}, {"quantity": "the peak of the total cross section for ionisation by electrons, in Å²", "methods_and_checks": ["The binary-encounter-Bethe (BEB) model, on PySCF's Hartree–Fock orbitals with its threshold moved to DFT's ionisation energy, or on G₀W₀'s levels from ωB97X-D3(BJ). Both have core potentials beyond Ne. On 1 measured peak cross section of a transition metal's compound, BEB on Hartree–Fock's levels is off by 0.30 Å² (2.0%), but that is too few to judge."], "members": [{"member": "YH(OEt)2 (X = H)", "BEB on Hartree–Fock's levels": 18.3, "BEB on G₀W₀'s levels": 20.9}, {"member": "Y(NH2)(OEt)2 (X = NH2, amido)", "BEB on Hartree–Fock's levels": 20.7, "BEB on G₀W₀'s levels": 23.7}, {"member": "Y(OH)(OEt)2 (X = OH, hydroxo)", "BEB on Hartree–Fock's levels": 20.1, "BEB on G₀W₀'s levels": 22.7}, {"member": "Y(OEt)3 (X = OEt, ethoxo)", "BEB on Hartree–Fock's levels": 25.2, "BEB on G₀W₀'s levels": 28.5}], "agreement": {"BEB on G₀W₀'s levels against BEB on Hartree–Fock's levels": {"on_each_member's_sign": {"agree": 4, "disagree": 0}, "on_each_pair's_order": {"agree": 6, "disagree": 0}, "mean_difference": 2.87, "mean_absolute_difference_as_percent_of_the_mean_size": 13.6, "mean_absolute_difference_in_changes_between_members_as_percent_of_their_mean_size": 11.7}}}, {"quantity": "the mean static electronic polarisability, in Å³", "methods_and_checks": ["ωB97M-V without its VV10 term, in PySCF, with all electrons in x2c-TZVPPall and diffuse functions. The polarisability is the electronic part alone, from the dipole in small static fields. The check that follows covers only the members that are marked as within it. On 16 measured polarisabilities (of hydrides, halides, three metallocenes and OsO4), ωB97M-V is off by a mean of 0.31 Å³ (3.6%), which passes the limit of 6% that was set beforehand, as do its trends."], "members": [{"member": "YH(OEt)2 (X = H)", "ωB97M-V": 15.6}, {"member": "Y(NH2)(OEt)2 (X = NH2, amido)", "ωB97M-V": 16.4}, {"member": "Y(OH)(OEt)2 (X = OH, hydroxo)", "ωB97M-V": 15.3}, {"member": "Y(OEt)3 (X = OEt, ethoxo)", "ωB97M-V": 19.3}]}]}